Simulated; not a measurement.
{"formula": "BaZnZr2N4", "space_group": "Cmcm", "property": "spin–orbit splittings at the band edges", "method": {"name": "r²SCAN with spin–orbit coupling", "program": "dft", "known_error": "In our tests on 11 semiconductors with no atom heavier than tellurium, r²SCAN's split-off energies were typically 5% under the measured ones (in Carrier and Wei, arXiv:cond-mat/0403409), while its gaps are usually too narrow, and its spin splittings have had only one test against measurement (Sakano et al., arXiv:1205.3005)."}, "notes": ["The bands, and so the gap, were made self-consistent with spin–orbit coupling, with no atom moved.", "The crystal has an inversion, which with time reversal keeps every level twofold, so no band's spins are split.", "Coordinates of k are in the reciprocal axes of the conventional cell."], "values": {"r²SCAN_gap_without_the_coupling_eV": 0.89, "r²SCAN_gap_with_the_coupling_eV": 0.89, "valence_top_at": "near k = (0, 1, 0.42)", "conduction_bottom_at": "zone-boundary point k = (0, 1, 0)", "valence_spin_splitting_meV": 0, "valence_spin_splitting_coefficient_α_eV_Å": 0, "conduction_spin_splitting_meV": 0, "conduction_spin_splitting_coefficient_α_eV_Å": 0}, "structure": {"cell": {"a": 3.38, "b": 11.412, "c": 11.536}, "sites": [["Ba", "4c", 0, 0.0986, 0.25], ["Zn", "4c", 0, 0.83, 0.25], ["Zr", "8f", 0, 0.3644, 0.0499], ["N", "4a", 0, 0, 0], ["N", "4c", 0, 0.4189, 0.25], ["N", "8f", 0, 0.2556, 0.5994]], "relaxed_in": "r²SCAN", "starting_structure": "a calculated one from the Alexandria database"}, "ground_state": {"method": "r²SCAN", "program": "dft", "energy_above_hull_meV_per_atom": 0, "magnetic_order": "none"}, "notes_on_the_results": {"notes": ["Without the coupling, neither edge is a threefold level that lies clear of the other bands, so no split-off energy is given.", "The remaining notes are on the crystal's structure and ground state.", "At its size, the gap in r²SCAN is typically 20 to 40% too narrow, by our tests, and can be under half the real one."]}, "run_times": {"this_property": ["r²SCAN+SOC single point with band energies (16 atoms, 80 k-points, with a search for the band edges over many further k-points): 28 s on 16 vCPUs (AMD EPYC)."]}}